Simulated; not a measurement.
{"formula": "C36H36N2Si2", "space_group": "P-1", "property": "band gap", "method": {"name": "HSE06, without phonons or spin–orbit coupling, but for the values that name the coupling", "program": "dft", "known_error": ""}, "notes": ["Coordinates of k are in the reciprocal axes of the conventional cell."], "structure": {"cell": {"a": 5.808, "b": 7.767, "c": 17.565, "alpha": 99.81, "beta": 95, "gamma": 105.02}, "sites": [["N", "2i", 0.1348, 0.1195, 0.3629], ["H", "2i", 0.0626, 1.0052, 0.909], ["H", "2i", 0.0942, 0.4174, 0.1636], ["H", "2i", 0.1537, 0.1974, 0.9861], ["H", "2i", 0.1937, 0.7181, 0.5907], ["H", "2i", 0.1211, 0.602, 0.0659], ["H", "2i", 0.2202, 0.7182, -0.0082], ["H", "2i", 0.2905, 0.0986, 0.3474], ["H", "2i", 0.2654, 0.223, 0.2342], ["H", "2i", 0.2014, 0.6111, 0.4287], ["H", "2i", 0.2832, 0.0158, 0.9868], ["H", "2i", 0.2884, 0.0748, 0.6917], ["H", "2i", 0.3091, 0.7252, 0.3092], ["H", "2i", 0.3663, 0.5208, 0.6614], ["H", "2i", 0.2932, 0.9142, 0.1976], ["H", "2i", 0.3127, 0.525, 0.0036], ["H", "2i", 0.3803, 0.0597, 0.1317], ["H", "2i", 0.4105, 0.9353, 0.7883], ["H", "2i", 0.4996, 0.6982, 0.547], ["Si", "2i", 0.4595, 0.2041, 0.8952], ["C", "2i", 0.0278, 0.386, 0.2168], ["C", "2i", 0.0413, 0.2334, 0.3255], ["C", "2i", 0.0639, 0.0627, 0.4315], ["C", "2i", 0.1358, 0.6907, 0.6454], ["C", "2i", 0.1243, 0.2765, 0.2564], ["C", "2i", 0.1542, 0.5412, 0.7554], ["C", "2i", 0.1663, 0.0549, 0.5698], ["C", "2i", 0.2312, 0.58, 0.6849], ["C", "2i", 0.2171, 0.0961, 0.9492], ["C", "2i", 0.2297, 0.1193, 0.5003], ["C", "2i", 0.2549, 0.4327, 0.7978], ["C", "2i", 0.275, 0.6459, 0.0353], ["C", "2i", 0.3401, 0.3404, 0.8356], ["C", "2i", 0.3385, 0.1159, 0.6383], ["C", "2i", 0.3766, 0.7052, 0.4301], ["C", "2i", 0.4429, 0.9751, 0.1681], ["C", "2i", 0.4377, 0.7711, 0.3621], ["C", "2i", 0.4593, 0.2441, 0.5038]], "relaxed_in": "r²SCAN+rVV10", "starting_structure": "a measured one from the Crystallography Open Database"}, "values": {"band_gap_eV": 2.22, "gap_type": "indirect, but nearly direct", "valence_top_at": "zone-boundary point k = (0, 0.5, 0)", "conduction_bottom_at": "zone-boundary point k = (0.5, 0, 0)", "least_direct_gap_eV": 2.25, "least_direct_gap_at": "zone-boundary point k = (0.5, −0.5, 0)", "band_gap_with_spin_orbit_eV": 2.22}, "ground_state": {"method": "r²SCAN+rVV10", "program": "dft", "energy_above_hull_meV_per_atom": 209, "band_gap_eV": 1.64, "magnetic_order": "none"}, "notes_on_the_results": {"notes": ["Spin–orbit coupling doesn't change the gap in r²SCAN on this structure, and so is taken not to change HSE06's.", "The remaining notes are on the crystal's structure and ground state.", "Its volume ends 7% smaller and its cell's c ends 7% shorter than in the measured structure from which it began. The calculation leaves out thermal and zero-point expansion."]}, "run_times": {"this_property": ["HSE06 single point with band energies (76 atoms, 12 k-points, bands at 6 k-points): 29 s on 32 vCPUs (AMD EPYC).", "r²SCAN single point, 2 runs (76 atoms): 6 s (16 k-points) and 29 s (60 k-points) on 16 vCPUs.", "r²SCAN single point with band energies, 2 runs (76 atoms, 16 k-points): 20 s (bands at 58 k-points) and 25 s (bands at 53 k-points) on 16 vCPUs (AMD EPYC).", "r²SCAN+SOC single point with band energies (76 atoms, 16 k-points, with a search for the band edges over many further k-points): 86 s on 16 vCPUs (AMD EPYC).", "Together these used 60 vCPU-minutes.", "Of these, the runs added for a study of the band edges with spin–orbit coupling (methods run: r²SCAN, r²SCAN+SOC) used 44 vCPU-minutes.", "A calculation may also rest on runs that weren't added for it."]}}